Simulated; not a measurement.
{"formula": "TiCl4", "space_group": "P2_1/c", "property": "an error bar on a formation energy", "method": {"name": "BEEF-vdW's ensemble, starting from the crystal as relaxed in r²SCAN+rVV10", "program": "VASP 6.6.1", "settings": {"compare": "elements"}, "run_in": "BEEF-vdW", "as_run": ["Energies in BEEF-vdW, by VASP. Each spread is one standard deviation over its ensemble of functionals, with the structures and densities held.", "The crystal was relaxed again in BEEF-vdW, without spin, as its ground state had no moments, and its volume grew by 19.4%."], "by_quantity": ["formation energy: BEEF-vdW, with its ensemble's spread"], "in_general": "The crystal, its elements and competing phases are relaxed in BEEF-vdW, which has an ensemble of variants (Wellendorff et al., 2012). All variants are GGAs with the same dispersion, so their spread misses shared errors. Of our 124 nonmagnetic compounds, 65% had a measured enthalpy within one spread. BEEF-vdW's formation enthalpies averaged 0.18 eV per atom too shallow for insulators, 0.12 for carbides, nitrides and borides, and about right for intermetallics. VASP gives the energies, their parts, forces and stresses, and ASE makes the ensemble's members from the parts. Our own scripts step the structures to their minima, take differences between phases, and work out the members' spread and shares."}, "notes": ["Energies in BEEF-vdW, by VASP. Each spread is one standard deviation over its ensemble of functionals, with the structures and densities held.", "It wasn't set against any competing phase."], "caution": "Some of these results are doubtful; see the notes after them.", "structure": {"cell": {"a": 9.558, "b": 6.406, "c": 9.577, "beta": 102.05}, "sites": [["Ti", "4e", 0.25, 0.0786, 0.3698], ["Cl", "4e", 0.0676, 0.0767, 0.1911], ["Cl", "4e", 0.1916, 0.581, 0.0495], ["Cl", "4e", 0.311, 0.1009, 0.9274], ["Cl", "4e", 0.427, 0.5832, 0.8065]], "relaxed_in": "r²SCAN+rVV10", "starting_structure": "a measured one from the Crystallography Open Database"}, "values": {"formation_energy_in_BEEF-vdW_in_eV_per_atom": "-1.775 (relaxed again to an a axis 6% longer than its ground state's)", "spread_of_the_formation_energy_over_BEEF-vdW's_ensemble_in_eV_per_atom": "0.193 (relaxed again to an a axis 6% longer than its ground state's)"}, "notes_on_the_results": {"notes": ["The crystal was relaxed again in BEEF-vdW, without spin, as its ground state had no moments, and its volume grew by 19.4%.", "Formation energy: −1.775 eV per atom, with a spread of 0.193, from hcp Ti (space group P6_3/mmc) and Cl₂ molecules.", "In BEEF-vdW the crystal relaxed again to an a axis 6% longer than its ground state's. So a difference from a value for the ground state's structure may be partly the structure's."], "on_the_method": {"uncertainty_of_the_calculation": {"formation energy": "0.19 eV per atom"}}}, "run_times": {"this_calculation": ["VASP, BEEF-vdW single point (20 atoms, 12 k-points, light settings): 48 s on 32 vCPUs (Intel Xeon).", "The learned potential PET-OMat, finite-difference Hessian to precondition DFT's relaxation, 3 runs (20 atoms): 11 to 12 s each on 4 vCPUs (AMD EPYC), summing to 34 s.", "VASP, BEEF-vdW relaxation, 3 runs (20 atoms): from 3.6 min (12 k-points, 3 steps) to 11 min (12 k-points, 7 steps) on 32 vCPUs, summing to 21 min.", "VASP, BEEF-vdW single point with its error ensemble (20 atoms, 32 k-points): 2.3 min on 32 vCPUs (Intel Xeon).", "VASP, BEEF-vdW single point with its error ensemble, 2 runs (2 atoms): 30 s (3,888 k-points) and 2.6 min (1 k-point) on 16 vCPUs.", "Together these used 14 vCPU-hours."]}}